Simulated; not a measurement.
{"formula": "ScZr2Al", "space_group": "I4/mmm", "property": "electric field gradients and quadrupole couplings", "method": {"name": "r²SCAN", "program": "dft", "known_error": "In our tests on 74 crystals, none a known magnet or with a U, 83 quadrupole couplings lay typically 10% from the measured ones, but small ones can be far off, and in four salts with nearly degenerate d orbitals Fe's Mössbauer splittings were mostly 1.6 to 3 times too large."}, "notes": ["The gradients are for atoms at rest. Vzz is the tensor's principal value of largest size. A coupling is the size of eQVzz/h, for the isotope's tabulated quadrupole moment Q (Stone, IAEA, INDC(NDS)-0833, 2021).", "The gradients are those of the magnetic state, whose order, uneven filling of the orbitals or slight distortion can give a site a gradient or an asymmetry that the structure's symmetry forbids. Where it makes a site's atoms differ, the largest is given. An NQR line leaves out the hyperfine field of that order, which would split it."], "caution": "Some of these results are doubtful; see the notes after them.", "structure": {"cell": {"a": 4.324, "c": 9.055}, "sites": [["Sc", "2a", 0, 0, 0], ["Zr", "4d", 0, 0.5, 0.25], ["Al", "2b", 0, 0, 0.5]], "relaxed_in": "r²SCAN", "starting_structure": "a calculated one from the Alexandria database"}, "values": {"sites": {"Sc": {"Vzz_1e21_V_per_m2": -1.24, "asymmetry": 0.0, "isotope": "45Sc", "quadrupole_coupling_size_MHz": 6.62, "highest_NQR_line_MHz": 1.42}, "Zr": {"Vzz_1e21_V_per_m2": 0.73, "asymmetry": 0.0, "isotope": "91Zr", "quadrupole_coupling_size_MHz": 3.11, "highest_NQR_line_MHz": 0.932}, "Al": {"Vzz_1e21_V_per_m2": 0.44, "asymmetry": 0.0, "Vzz_axis": "along c", "isotope": "27Al", "quadrupole_coupling_size_MHz": 1.57, "highest_NQR_line_MHz": 0.471}}}, "ground_state": {"method": "r²SCAN", "program": "dft", "energy_above_hull_meV_per_atom": 44, "magnetic_order": "antiferromagnetic"}, "notes_on_the_results": {"notes": ["By Löwdin's projections, Al's p orbital along the axis of Vzz holds 0.83 electrons, and the two across it 0.91 each on average. These counts move charge from anions to cations, so they compare only between sites with like neighbours, and to about 0.03 electron. In our tests an imbalance of under 0.2 electron followed the gradient poorly.", "At Sc and Zr, a coarser mesh of k-points may change the gradient by up to a quarter, or by 0.04 × 10²¹ V/m² where it is small.", "The remaining notes are on the crystal's structure and ground state.", "Another structure of this formula, one from Alexandria in space group P4/mmm, lies 12 meV per atom below the crystal.", "DFT often gives a metal weak moments that the real one lacks, so this one's may not be real."]}, "run_times": {"this_property": ["r²SCAN single point with electric field gradients, 2 runs (8 atoms, spin-polarised): 19 s (1,152 k-points) and 30 s (2,352 k-points) on 16 vCPUs (Intel Xeon).", "r²SCAN single point (8 atoms, 1,600 k-points, spin-polarised): 45 s on 16 vCPUs (Intel Xeon).", "Together these used 25 vCPU-minutes."]}}